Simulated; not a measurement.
{"formula": "C14H10Br2Cu2N4", "space_group": "C2/c", "property": "point defect", "of": {"defect": "Si on N's site", "site": ["N", "8f", 0.0194, 0.1408, 0.9076]}, "method": {"name": "r²SCAN+rVV10 supercell at one k-point, searched from several starting structures in PBEsol, corrected for its size, and set against HSE06's band edges", "program": "VASP 6.6.1, with our DFT code for the band edges and the permittivity, and pydefect 0.10.1 for the correction", "known_error": "Twenty-four acceptors' levels were 0.26 eV from measured ones on average, and mostly too deep; formation energies were 0.5 eV off for Schottky and Frenkel pairs, nearly all in halides, and a like calculation of neutral oxygen vacancies was 0.8 eV off."}, "notes": ["Only the nearest neighbours are listed, so longer bonds may be left out.", "The remaining notes are on the crystal's structure and ground state.", "r²SCAN binds monovalent Cu in halides too weakly against divalent Cu and the metal, by 0.3 to 0.5 eV for each Cu atom in our tests against measurement. So it makes the real CuCl, CuBr and CuI unstable, and halides with less Cu too stable.", "r²SCAN+rVV10 puts Cu's and Ag's filled d levels too high, so such a compound's gap is typically 0.6 to 1.1 eV too narrow, and can close."], "caution": "Some of these results are doubtful; see the notes after them.", "values": {"stable_charges": null, "transition_levels": null, "formation_energy_with_fermi_level_at_valence_band_top_eV": null, "formation_energy_with_fermi_level_in_mid_gap_eV": null}, "structure": {"cell": {"a": 10.616, "b": 16.894, "c": 9.164, "beta": 112.8}, "sites": [["Cu", "8f", 0.02, 0.1578, 0.1233], ["C", "8f", 0.0017, 0.0735, 0.8263], ["C", "8f", 0.0206, 0.2098, 0.8331], ["C", "8f", 0.0727, 0.2777, 0.9394], ["C", "8f", 0.1266, 0.3252, 0.1937], ["C", "8f", 0.1272, 0.3452, 0.8986], ["C", "8f", 0.1727, 0.3963, 0.1576], ["C", "8f", 0.1733, 0.4062, 0.0072], ["N", "8f", 0.0194, 0.1408, 0.9076], ["N", "8f", 0.0735, 0.268, 0.0862], ["H", "8f", -0.0045, 0.0185, 0.884], ["H", "8f", 0.1308, 0.3131, 0.3117], ["H", "8f", 0.1349, 0.3496, 0.7846], ["H", "8f", 0.2095, 0.4423, 0.2465], ["H", "8f", 0.2132, 0.4601, 0.9774], ["Br", "8f", 0.1952, 0.1108, 0.3757]], "relaxed_in": "r²SCAN+rVV10", "starting_structure": "a measured one from the Crystallography Open Database"}, "ground_state": {"method": "r²SCAN+rVV10", "program": "our DFT code", "energy_above_hull_meV_per_atom": 246, "magnetic_order": "none"}, "notes_on_the_results": {"notes": ["Charges from +1 to −1 were calculated, in a supercell of 128 atoms whose images lie 10.6 Å apart. There, at one mean-value k-point, away from Γ, VASP relaxed ten defect structures with PBEsol, and then, with r²SCAN+rVV10, the best at each charge that the defect held. A relaxation stops, often at its first step in the second functional, once it is predicted to gain under 4 meV more in the first or 8 meV in the second, and that gain is counted. One that runs out of steps may have up to 50 meV left. The size correction (after Kumagai and Oba) uses a static permittivity of 3.6 to 6.6 by axis. Of two sites it is on the one that is lowest at a charge of −1, by 0.30 eV in PBEsol. Its other charges were started only there, and on another site its levels may differ.", "The band edges are HSE06's, by our DFT code, 1.7 eV apart. Aligned by the mean electrostatic potential, HSE06's valence-band top lies 0.71 eV below r²SCAN+rVV10's, and its conduction-band bottom 0.24 eV above r²SCAN+rVV10's, whose gap is 0.77 eV with the supercell's settings. Unless it is said below, a deep level stays put while those edges move, so its depth changes by that edge's shift.", "The defect's levels aren't settled, since at a charge of +1 a run didn't finish or didn't settle.", "The study goes on without counting those runs of the defect, so none of the numbers below is settled. As the Fermi level rises through the gap, the defect's charge goes from 0 to −1. (0/−1) lies 0.50 eV above the valence-band top and 1.21 eV below the conduction-band bottom. At a charge of 0 the hole has a wide orbital made of the band's own states, so that hole's energy is counted from the valence-band top, and moves with it from r²SCAN to HSE06.", "At a charge of −1, it has 2 C at 1.78 to 1.83 Å, where N had 2 C at 1.34 Å, and lies 0.5 Å off the site, and one H atom has moved 1.2 Å away from the defect's site. At a charge of 0, with one unpaired electron and 56% of the atoms' spin on three Cu, it has 2 C at 1.77 to 1.82 Å, where N had 2 C at 1.34 Å, and lies 0.4 Å off the site, and one H atom has moved 1.1 Å away from the defect's site.", "Formation energy, not settled: 5.30 eV with the Fermi level in mid-gap (5.65 eV at the valence-band top and 4.44 eV at the conduction-band bottom), with chemical potentials, counted from the elements at 0 K, of −3.00 eV for Si and −0.13 eV for N, in equilibrium with elemental C, solid C₃H₆N₆, solid NH₃ from the Materials Project and solid Si₂N₃H from Alexandria. By these energies the crystal can't form from Br₂, H₂ and N₂ at 1000 K and 1 bar (−1.08 eV for Br, −0.71 eV for H and −1.03 eV for N), so, of the growths that its competing phases allow, the one that needs the least of those gases is taken, whether or not it is the best. These energies put the crystal 246 meV per atom above its competing phases of other formulas, so it is taken as level with them, which narrows the chemical potentials' range or fixes them.", "At a charge of 0 the defect can capture an electron from the conduction-band bottom, which frees 1.21 eV. Its luminescence isn't settled, since its levels aren't, so these numbers are only for information. The atoms then move, by 3.0 amu^½ Å in mass-weighted distance, and give 0.11 eV to phonons, so the emission peaks at 1.10 eV. Of that relaxation, 0.04 eV is the correction for the cell's size, mostly for the ions' polarisation beyond it. The motion and its forces are only those within the cell. They relax too little within the cell for the phonons' energy to be told from noise, but by a classical estimate the band is 0.18 eV wide at half its height at 300 K. As it came, that energy is 66 meV, for a Huang–Rhys factor of 1.7, which is only for information. The two states' parabolas cross 2.7 eV up, which is the classical barrier to capture without light. Any error in HSE06's gap passes into these energies.", "At a charge of +1 at least one starting structure didn't settle, or rearranged the whole cell, and is left out."]}, "run_times": {"this_property": ["Our DFT code, r²SCAN single point, 2 runs (64 atoms): 14 s (18 k-points) and 19 s (60 k-points) on 16 vCPUs (AMD EPYC).", "Our DFT code, r²SCAN single point with band energies, 3 runs (64 atoms): from 16 s (36 k-points, bands at 6 k-points) to 35 s (36 k-points, bands at 72 k-points) on 16 vCPUs, summing to 73 s.", "Our DFT code, HSE06 single point with band energies (64 atoms, 18 k-points, bands at 1 k-point): 6.3 min on 32 vCPUs (Intel Xeon).", "Our DFT code, r²SCAN DFPT Γ-point phonons, permittivity and Born charges with their ground state (64 atoms, 60 k-points, further k-points of its own for the field's response): 34 min on 16 vCPUs (Intel Xeon).", "pydefect, finite-size charge corrections, 10 runs: 2 to 4 s each on 4 vCPUs (AMD EPYC), summing to 27 s.", "Its runs, timed or not, include those on the perfect crystal, and any on an element, but not those behind its hull of competing phases."]}}